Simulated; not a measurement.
{"formula": "CrRh2Au", "space_group": "P4/mmm", "property": "Bader charges", "method": {"name": "r²SCAN, with Bader's analysis of the density", "program": "our DFT code", "known_error": "In our tests on over 100 crystals, our DFT code's and VASP's mean charges of an element differed by 0.01 e in the median, and by about 0.3 e at most, in perchlorates, where our DFT code's match a calculation with all the electrons."}, "notes": ["A Bader charge is not an oxidation state: in a salt it's usually smaller, and in an alloy it also counts how the atoms share the space.", "Our own script averages the atoms' charges, and gives any maximum of the density on a bond between two like atoms of a non-metal or metalloid to those atoms.", "Electrons between the atoms, as in an electride, count as an atom's unless the density has a maximum there.", "The values leave out spin–orbit coupling.", "The remaining notes are on the crystal's structure and ground state.", "r²SCAN puts the magnetic metals Cr, Fe and Co too low in energy beside many of their compounds, so one that has been made can seem unstable, most of all where that element is among its competing phases.", "r²SCAN can give a metal moments that are too large, or that the real one lacks, and can choose the wrong order."], "values": {"mean_charges_e": {"Cr": 0.91, "Rh": -0.37, "Au": -0.17}, "mean_basin_volumes_Å3": {"Cr": 9.8, "Rh": 15.7, "Au": 16.9}}, "structure": {"cell": {"a": 2.729, "c": 7.79}, "sites": [["Cr", "1a", 0, 0, 0], ["Rh", "2h", 0.5, 0.5, 0.2247], ["Au", "1b", 0, 0, 0.5]], "relaxed_in": "r²SCAN", "starting_structure": "a calculated one from the Alexandria database"}, "ground_state": {"method": "r²SCAN", "program": "our DFT code", "energy_above_hull_meV_per_atom": 82, "magnetic_order": "antiferromagnetic"}, "run_times": {"this_property": ["Our DFT code, r²SCAN single point with Bader charges (8 atoms, 2,304 k-points, spin-polarised): 60 s on 16 vCPUs (Intel Xeon)."]}}